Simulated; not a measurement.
{"formula": "BiCuSe2", "space_group": "Pnma", "property": "Seebeck coefficient against doping and temperature", "of": {"carriers": "electrons"}, "method": {"name": "Boltzmann equation at a constant relaxation time, on HSE06's bands with spin–orbit coupling, as our own script fitted them to its levels and r²SCAN's", "program": "The DFT code and BoltzTraP2 26.3.1", "known_error": "In our tests on 16 doped crystals with gaps under 1 eV in r²SCAN, it missed 66 measured coefficients by 20 μV/K in the median, and nine in ten by under 70."}, "notes": ["BoltzTraP2 interpolated the bands from 352 k-points that symmetry leaves distinct, and misses further points near the edges by about 2 meV.", "Each mass is that of one parabolic band with as many electrons and the same conductivity or Seebeck coefficient. Those are of the electrons alone, and count the undoped crystal's own among them.", "The values without an axis are for grains of all orientations side by side.", "While one sign of carrier conducts, the coefficient depends on how the relaxation time changes with energy, and not on its length. The second set of values has scattering in proportion to the density of states, which in doped crystals missed measurements by more, nearly always falling short, and sometimes had the wrong sign.", "The highest power factor is sought among the dopings of 10¹⁷ to 10²¹ per cm³ that give the coefficient the carriers' own sign, and leave the Fermi level within 0.5 eV of the gap.", "Doping only moves the Fermi level in the static crystal's bands, which is crude at 10²¹ per cm³. Phonon drag and polarons are left out, and whether the crystal can be so doped or so heated isn't calculated.", "The remaining notes are on the crystal's structure and ground state.", "The ground state's band edges weren't searched for again with spin–orbit coupling, so its gap with that may be too wide. The ground state's two gaps alone don't show whether spin–orbit coupling has inverted the bands.", "r²SCAN+rVV10 puts Cu's and Ag's filled d levels too high, so such a compound's gap is typically 0.6 to 1.1 eV too narrow, and can close.", "With spin–orbit coupling a gap in r²SCAN+rVV10 is usually too narrow, unless the bands are inverted, so it needn't be nearer the real one than the gap without."], "caution": "The crystal's structure or ground state is in some doubt; see the notes after the results.", "structure": {"cell": {"a": 6.484, "b": 4.082, "c": 14.851}, "sites": [["Bi", "4c", 0.2299, 0.25, 0.0572], ["Cu", "4c", 0.2485, 0.25, 0.8289], ["Se", "4c", 0.1347, 0.25, 0.4002], ["Se", "4c", 0.3812, 0.25, 0.6774]], "relaxed_in": "r²SCAN+rVV10", "starting_structure": "a calculated one from the Open Quantum Materials Database"}, "values": {"net_doping_per_cm3": [1e+18, 1e+19, 1e+20, 1e+21], "seebeck_coefficient_microvolt_per_K": {"300 K": [-519, -330, -187, -79], "600 K": [-665, -482, -293, -126], "900 K": [-242, -478, -342, -156]}, "seebeck_coefficient_with_scattering_by_density_of_states_microvolt_per_K": {"300 K": [-400, -208, -60, -40], "600 K": [-536, -348, -170, -84], "900 K": [-215, -393, -254, -126]}, "seebeck_coefficient_by_axis_microvolt_per_K": {"a": {"300 K": [-532, -342, -198, -85], "600 K": [-680, -494, -305, -132], "900 K": [-352, -505, -351, -163]}, "b": {"300 K": [-507, -317, -177, -85], "600 K": [-655, -479, -293, -132], "900 K": [-72, -441, -344, -159]}, "c": {"300 K": [-509, -319, -172, -51], "600 K": [-636, -448, -259, -88], "900 K": [-254, -447, -302, -114]}}, "conductivity_over_relaxation_time_1e18_per_ohm_m_s": {"300 K": [0.047, 0.47, 4.2, 34], "600 K": [0.038, 0.37, 3.6, 31], "900 K": [0.16, 0.36, 3.1, 28]}, "conductivity_over_relaxation_time_by_axis_1e18_per_ohm_m_s": {"a": {"300 K": [0.068, 0.67, 6.4, 59], "600 K": [0.061, 0.59, 5.9, 53], "900 K": [0.24, 0.6, 5.3, 50]}, "b": {"300 K": [0.043, 0.41, 3.5, 27], "600 K": [0.032, 0.31, 3.0, 25], "900 K": [0.16, 0.31, 2.6, 24]}, "c": {"300 K": [0.032, 0.31, 2.7, 16], "600 K": [0.021, 0.21, 1.9, 13], "900 K": [0.07, 0.17, 1.4, 11]}}, "undoped_seebeck_coefficient_microvolt_per_K": {"600 K": -265, "900 K": -158}, "undoped_seebeck_coefficient_with_scattering_by_density_of_states_microvolt_per_K": {"600 K": -342, "900 K": -145}, "undoped_seebeck_coefficient_by_axis_microvolt_per_K": {"a": {"600 K": -365, "900 K": -283}, "b": {"600 K": -63, "900 K": 25}, "c": {"600 K": -370, "900 K": -178}}, "undoped_conductivity_over_relaxation_time_1e18_per_ohm_m_s": {"600 K": 0.0068, "900 K": 0.15}, "undoped_conductivity_over_relaxation_time_by_axis_1e18_per_ohm_m_s": {"a": {"600 K": 0.01, "900 K": 0.22}, "b": {"600 K": 0.0068, "900 K": 0.16}, "c": {"600 K": 0.0034, "900 K": 0.066}}, "undoped_carriers_of_each_sign_per_cm3": {"600 K": 1.2e+17, "900 K": 2.9e+18}, "fermi_level_above_the_conduction_band_bottom_eV": {"300 K": [-0.08, -0.02, 0.06, 0.18], "600 K": [-0.25, -0.13, 0.0, 0.16], "900 K": [-0.35, -0.26, -0.08, 0.13]}, "conductivity_mass_in_electron_masses": {"300 K": [0.59, 0.61, 0.67, 0.83], "600 K": [0.76, 0.76, 0.79, 0.92], "900 K": [0.89, 0.89, 0.9, 1.0]}, "seebeck_mass_in_electron_masses": {"300 K": [1.2, 1.3, 1.8, 2.8], "600 K": [2.1, 2.1, 2.2, 2.4], "900 K": [2.2, 2.2, 2.2, 2.1]}, "highest_power_factor_over_relaxation_time_1e10_W_per_m_K2_s": {"300 K": 24, "600 K": 51, "900 K": 69}, "doping_at_that_power_factor_per_cm3": {"300 K": 6e+20, "600 K": 7e+20, "900 K": 8e+20}, "seebeck_coefficient_at_that_power_factor_microvolt_per_K": {"300 K": -109, "600 K": -156, "900 K": -174}, "gap_of_these_bands_eV": 0.75}, "ground_state": {"method": "r²SCAN+rVV10", "program": "dft", "energy_above_hull_meV_per_atom": 26, "magnetic_order": "none"}, "notes_on_the_results": {"notes": ["The bands are r²SCAN's, corrected by a fit to HSE06's own levels at 48 k-points. Near the edges the fit misses a point that is left out of it by about 9 meV, on average.", "The bands have a gap of 0.75 eV, against a gap of 0.37 eV in r²SCAN with spin–orbit coupling. HSE06 was made self-consistent on a thin k-mesh, which can widen a narrow gap by about 0.05 eV.", "Within 0.3 eV of their bottom, the conduction bands have minima at a point near k = (0.28, 0, 0) (2 valleys), at a point near k = (0.5, 0.42, 0.5) (2 valleys, shared by 2 bands, 0.07 eV higher), at a point near k = (0.18, 0, 0) (2 valleys, 0.16 eV higher) and at the zone-boundary point k = (0.5, 0.5, 0.5) (one valley, shared by 2 bands, 0.21 eV higher). Here k is in the reciprocal axes of the conventional cell. Near the valence band's top the fit misses one of HSE06's own levels by 25 meV. Valleys with a barrier of under 15 meV between them count as one.", "The undoped crystal's own electrons and holes change the coefficient by 10 μV/K or more up to 10¹⁸ per cm³ at 600 K and up to 10¹⁹ at 900 K, and the second set's often at heavier doping and lower temperature too. Those values hang on the gap, and on giving electrons and holes the same relaxation time.", "The undoped values hang on the gap, and the coefficient above all on the assumption that electrons and holes have the same relaxation time. At 300 K the gap is too wide for the sums to give them.", "The remaining notes are on the crystal's structure and ground state.", "Learned potentials relaxed some other structures of this formula and put them higher, and DFT didn't calculate them, so one may still be lower."]}, "run_times": {"this_property": ["r²SCAN single point, 2 runs (16 atoms): 14 s (24 k-points) and 27 s (100 k-points) on 4 vCPUs (AMD EPYC).", "r²SCAN single point with band energies, 2 runs (16 atoms, 64 k-points): 12 s (bands at 27 k-points) and 23 s (bands at 95 k-points) on 16 vCPUs (AMD EPYC).", "r²SCAN single point with band energies (16 atoms, 64 k-points, bands at 6 k-points): 31 s on 4 vCPUs (AMD EPYC).", "r²SCAN+SOC single point with band energies, 10 runs (16 atoms, 48 k-points): from 27 s (bands at 27 k-points) to 1.7 min (bands at 45 k-points) on 16 vCPUs, summing to 9.1 min.", "Gaussian-process model of a hybrid's correction to the bands, 4 runs: 2 to 4 s each on 4 vCPUs (AMD EPYC), summing to 10 s.", "HSE06+SOC single point with band energies, 7 runs (16 atoms, 12 k-points, bands at 6 k-points, light settings): 2.8 to 6.2 min each on 32 vCPUs (Intel Xeon), summing to 26 min.", "BoltzTraP2, band interpolation and Boltzmann transport (16 atoms, 13 bands, 352 irreducible k-points): 5 s on 4 vCPUs (AMD EPYC).", "BoltzTraP2, band interpolation and search for valleys (16 atoms, 13 bands, 352 irreducible k-points): 3 s on 4 vCPUs (AMD EPYC).", "Together these used 17 vCPU-hours."]}}